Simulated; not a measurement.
{"formula": "CaMg(AsO4)F", "space_group": "C2/c", "property": "effective masses", "method": {"name": "r²SCAN without spin–orbit coupling or phonons, as the bare bands' conductivity masses, averaged over each edge's carriers at 300 K", "program": "The DFT code and BoltzTraP2 26.3.1"}, "notes": ["A carrier's mass is the harmonic mean over directions.", "The distance to the next band is the least at one k-point, among the states within 0.1 eV of the edge.", "The remaining notes are on the crystal's structure and ground state.", "The gap in r²SCAN is typically 20 to 30% too narrow, by our tests."], "caution": "Some of these results are doubtful; see the notes after them.", "structure": {"cell": {"a": 6.698, "b": 8.944, "c": 7.066, "beta": 113.42}, "sites": [["Ca", "4e", 0, 0.3322, 0.25], ["Mg", "4a", 0, 0, 0], ["As", "4e", 0, 0.6787, 0.25], ["O", "8f", 0.1133, 0.2151, 0.6203], ["O", "8f", 0.179, 0.4379, 0.9231], ["F", "4e", 0, 0.0818, 0.25]], "relaxed_in": "r²SCAN", "starting_structure": "a measured one from the Crystallography Open Database"}, "values": {"electron_mass_mₑ": 0.5, "electron_masses_by_direction_mₑ": {"at 30° from c": 0.47, "along b": 0.5, "at 30° from the normal to the bc plane": 0.55}, "electron_density_of_states_mass_mₑ": 0.5, "effective_density_of_conduction_states_at_300_K_per_cm3": 8.7e+18, "conduction_bottom_at": "Γ", "distance_to_the_next_conduction_band_eV": 1.47, "hole_mass_mₑ": 6.1, "hole_masses_by_direction_mₑ": {"at 10° from the normal to the bc plane": 4.2, "along b": 7.1, "at 10° from c": 9.1}, "hole_density_of_states_mass_mₑ": 6.1, "effective_density_of_valence_states_at_300_K_per_cm3": 3.8e+20, "valence_top_at": "Γ", "distance_to_the_next_valence_band_eV": 0.01}, "ground_state": {"method": "r²SCAN", "program": "dft", "energy_above_hull_meV_per_atom": 0, "magnetic_order": "none"}, "notes_on_the_results": {"on_the_method": {"known_error": "We have no test on bands as narrow as its holes', whose masses depend strongly on the functional, and whose real carriers often hop as small polarons, while in our tests the electrons' masses of 12 semiconductors were 8% off HSE06's."}}, "run_times": {"this_property": ["r²SCAN single point with band energies, 5 runs (16 atoms, 48 k-points): from 5 s (bands at 86 k-points) to 19 s (bands at 320 k-points) on 16 vCPUs, summing to 58 s.", "BoltzTraP2, band interpolation and Boltzmann transport (16 atoms, 6 bands, 498 irreducible k-points): 8 s on 4 vCPUs (Intel Xeon).", "Together these used 16 vCPU-minutes."]}}